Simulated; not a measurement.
{"formula": "HfMnSi", "space_group": "I4/mmm", "property": "relaxed structure and formation energy", "method": {"name": "r²SCAN", "program": "dft", "known_error": "On magnetic metals in our tests, it missed measured formation enthalpies by 0.08 eV per atom and volumes by 2% on average. Its competing phases and elements may have used any of our builds. Put on one zero, their energies agreed within 0.13 meV per atom in nine of ten, but about one magnetic run in fifty ended in another state."}, "notes": ["A learned potential took the relaxation's first steps, and DFT finished it. No distortion of lower symmetry was looked for, except any that an order of spins or orbitals brings, so the crystal may be unstable against one.", "The values with spin–orbit coupling rest on a further run, with no atom moved and the spins started along c. All the others leave it out.", "The hull is built from a list of measured and predicted phases of these elements, in the same method. Most of those were relaxed by a learned potential and then loosely by DFT, which in a few left the potential's cell as it was.", "In our tests the cohesive energies of 22 transition metals missed by 0.4 eV per atom on average, and a compound carries its elements' errors in proportion.", "The states at the Fermi level are averaged over about 0.1 eV.", "The formation energy is relative to hcp Hf, antiferromagnetic δ-Mn (lower in r²SCAN than its usual form) and diamond Si.", "r²SCAN can give a metal moments that are too large, or that the real one lacks, and can choose the wrong order."], "values": {"formation_energy_eV_per_atom": -0.662, "energy_above_hull_meV_per_atom": 61, "cohesive_energy_eV_per_atom": 5.42, "band_gap_eV": 0.0, "states_at_fermi_level_per_eV_per_atom": 0.6, "unenhanced_sommerfeld_coefficient_mJ_per_K2_per_mol_of_atoms": 1.41, "density_g_per_cm3": 9.39, "volume_Å3_per_atom": 15.42, "magnetic_order": "antiferromagnetic", "kind_of_order_is_decided_in_this_method": true, "net_moment_μB_per_formula_unit": 0.0, "formation_energy_with_spin_orbit_eV_per_atom": -0.665, "band_gap_with_spin_orbit_eV": 0.0, "states_at_fermi_level_with_spin_orbit_per_eV_per_atom": 0.59, "dimensions_of_bonding": 3, "is_polar": false, "nearest_neighbours_Å": {"Mn–Si": 2.46, "Hf–Si": 2.71}, "neighbours": {"Hf": "5 Si (4 at 2.71 and 1 at 2.80 Å), 4 Mn at 2.99 Å and 8 Hf (4 at 3.33 and 4 at 3.69 Å)", "Mn": "4 Si at 2.46 Å, 4 Mn at 2.61 Å and 4 Hf at 2.99 Å [cuboctahedron]", "Si": "4 Mn at 2.46 Å and 5 Hf (4 at 2.71 and 1 at 2.80 Å)"}, "shortest_distances_of_other_pairs_Å": {"Si–Si": 3.26}, "lowest_mixture_of_other_formulas": [{"formula": "Hf3Mn2Si3", "space_group": "Cmcm", "share_of_atoms": 0.889, "formation_energy_eV_per_atom": -0.714, "structure_is_by_analogy": true}, {"formula": "Mn", "share_of_atoms": 0.111}], "energy_above_that_mixture_meV_per_atom": -28}, "structure": {"cell": {"a": 3.691, "c": 13.582}, "sites": [["Hf", "4e", 0, 0, 0.1736], ["Mn", "4c", 0, 0.5, 0], ["Si", "4e", 0, 0, 0.38]], "relaxed_in": "r²SCAN", "before_relaxation": {"source": "a calculated one from the Alexandria database", "space_group": "I4/mmm", "cell": {"a": 3.718, "c": 13.377}, "sites": [["Hf", "4e", 0, 0, 0.1699], ["Mn", "4c", 0, 0.5, 0], ["Si", "4e", 0, 0, 0.3817]]}}, "notes_on_the_results": {"notes": ["The crystal lies 61 meV per atom above another structure of this formula, one from the Materials Project in space group Pnma. That structure has a formation energy of −0.723 eV per atom and 15.6 Å³ per atom, and is listed with 12 atoms in its primitive cell. On its own mesh of k-points, that structure's gap is zero in r²SCAN. The Materials Project or the COD lists a sample in that space group."]}, "run_times": {"relaxation_and_ground_state": ["The learned potential PET-OMat, first guess at the structure, which DFT may not use (6 atoms): 11 s on 4 vCPUs (AMD EPYC).", "r²SCAN single point, 13 runs: from 4 s (6 atoms, 100 k-points, spin-polarised) to 13 s (12 atoms, 256 k-points, spin-polarised, light settings) on 4 vCPUs (AMD EPYC), summing to 1.7 min.", "r²SCAN single point, 10 runs (spin-polarised): from 6 s (6 atoms, 1,024 k-points) to 39 s (24 atoms, 256 k-points) on 16 vCPUs, summing to 2.8 min.", "r²SCAN relaxation, 5 runs (spin-polarised): from 7 s (6 atoms, 400 k-points, 7 steps) to 1.7 min (24 atoms, 5×5×5 k-mesh, 5 steps) on 16 vCPUs, summing to 2.5 min.", "r²SCAN single point with band energies (12 atoms, 512 k-points, bands at 141 k-points, spin-polarised): 17 s on 16 vCPUs (AMD EPYC).", "r²SCAN single point with density of states (12 atoms, 128 k-points, 1,024-point k-mesh for the density of states, spin-polarised): 9 s on 16 vCPUs (AMD EPYC).", "r²SCAN+SOC single point with density of states (12 atoms, 128 k-points, 1,024-point k-mesh for the density of states): 49 s on 16 vCPUs (Intel Xeon).", "Together these used 1.9 vCPU-hours."]}}